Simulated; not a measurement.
{"formula": "Ga4O3(BO3)2", "space_group": "C2/m", "property": "band gap", "method": {"name": "HSE06, without phonons or spin–orbit coupling, but for the values that name the coupling", "program": "dft", "known_error": "In our tests on crystals other than halides to which it gave 4 to 6 eV, HSE06 missed 14 measured band gaps by 0.4 eV on average, nearly always too narrow, and 28 edges of absorption by as much, either way."}, "notes": ["Coordinates of k are in the reciprocal axes of the conventional cell."], "structure": {"cell": {"a": 15.751, "b": 5.639, "c": 11.114, "beta": 133.93}, "sites": [["Ga", "4e", 0.25, 0.25, 0], ["Ga", "4f", 0.25, 0.25, 0.5], ["Ga", "4i", 0.0034, 0, 0.2655], ["Ga", "4i", 0.1314, 0, 0.1353], ["B", "4i", 0.2901, 0, 0.79], ["B", "4i", 0.4971, 0, 0.2983], ["O", "4i", 0.0038, 0, 0.9008], ["O", "4i", 0.1558, 0, 0.8711], ["O", "4i", 0.211, 0, 0.3665], ["O", "4i", 0.2737, 0, 0.6497], ["O", "4i", 0.3762, 0, 0.1646], ["O", "8j", 0.0629, 0.291, 0.3708], ["O", "8j", 0.2004, 0.2851, 0.1397]], "relaxed_in": "r²SCAN", "starting_structure": "a calculated one from the Alexandria database"}, "values": {"band_gap_eV": 5.32, "gap_type": "direct", "valence_top_at": "Γ", "conduction_bottom_at": "Γ", "least_direct_gap_eV": 5.32, "band_gap_with_spin_orbit_eV": 5.32}, "measured": ["Measured: band gap 4.46 eV (powder, sol-gel synthesis).", "Measured: band gap 4.46 eV (powder, hydrothermal synthesis)."], "ground_state": {"method": "r²SCAN", "program": "dft", "energy_above_hull_meV_per_atom": 76, "band_gap_eV": 4.12, "magnetic_order": "none"}, "notes_on_the_results": {"notes": ["The valence bands are as high at the zone-boundary point k = (1, 0, −0.5), to within 0.01 eV.", "Spin–orbit coupling doesn't change the gap in r²SCAN on this structure, and so is taken not to change HSE06's.", "The remaining notes are on the crystal's structure and ground state.", "Another structure of this formula, one from the Materials Project in space group Cm, lies 45 meV per atom below the crystal."]}, "run_times": {"this_property": ["HSE06 single point with band energies (30 atoms, 24 k-points, bands at 3 k-points): 38 s on 16 vCPUs (Intel Xeon).", "r²SCAN+SOC single point with band energies (30 atoms, 24 k-points, with a search for the band edges over many further k-points): 23 s on 16 vCPUs (AMD EPYC).", "Together these used 16 vCPU-minutes.", "Of these, the runs added for a study of the band edges with spin–orbit coupling (methods run: r²SCAN+SOC) used 6.1 vCPU-minutes.", "A calculation may also rest on runs that weren't added for it."]}}